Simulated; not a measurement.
{"formula": "MnFe2Se4", "space_group": "C2/m", "property": "altermagnetism and spin splitting", "method": {"name": "r²SCAN", "program": "dft", "known_error": "Its classing of a given order agreed with a second analysis for all 137 antiferromagnets in our tests, so it is as sure as the calculated order and structure."}, "notes": ["These values belong to the calculated collinear order, which may well not be the real one, and another order would have others.", "In the calculated order, spins are opposed in all of the Fe–Mn pairs at 2.85 Å and in all of the Fe–Fe pairs at 3.04 Å. The real crystal's pattern can be another.", "The remaining notes are on the crystal's structure and ground state.", "r²SCAN can give a metal moments that are too large, or that the real one lacks, and can choose the wrong order."], "caution": "The crystal's structure or ground state is in some doubt; see the notes after the results.", "structure": {"cell": {"a": 13.707, "b": 3.466, "c": 7.02, "beta": 116.25}, "sites": [["Mn", "2a", 0, 0, 0], ["Fe", "4i", 0.2302, 0, 0.157], ["Se", "4i", 0.127, 0, 0.7799], ["Se", "4i", 0.3703, 0, 0.7329]], "relaxed_in": "r²SCAN", "starting_structure": "a calculated one from the Alexandria database"}, "values": {"is_altermagnet": false, "largest_spin_moment_within_a_sphere_μB": 4.07}, "ground_state": {"method": "r²SCAN", "program": "dft", "energy_above_hull_meV_per_atom": 81, "magnetic_order": "antiferromagnetic"}, "notes_on_the_results": {"notes": ["It isn't an altermagnet, since a translation takes one spin's atoms to the other's, which makes the two spins' bands the same at every k-point. None of the orders that were searched is one.", "The remaining notes are on the crystal's structure and ground state.", "The ground state's bands, in r²SCAN, touch or overlap only slightly, and that functional can close a real gap."]}}